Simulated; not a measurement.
{"material": "amorphous SiO₂/largely crystalline HfO₂ with an oxide layer of Ra, at 3.6×10¹⁴ cations/cm²", "family": "thinner and thicker dipole layers between amorphous silica and largely crystalline hafnia", "design": {"dopant": "Ra", "codopant": null, "share": 50, "cations": 4}, "added_cations_1e14_per_cm2": {"Ra": 3.63}, "method": "Learned potentials made this structure. NEP89 quenched the two films, and PET-MAD relaxed them, and then, with every mass set to 25 u, melted the middle of the stack at 5000 K, held it at 3200 K for 4.5 ps, cooled it to 1400 K in 9 ps and then to 100 K, and relaxed it. r²SCAN at 500 eV (PAW, Γ point, dipole correction) then relaxed it for up to 12 steps, towards 0.12 eV/Å. Atoms tagged 0 stayed where the potentials put them, and those tagged 2 moved as one body. The undoped stacks' and crystalline oxides' values were calculated beforehand in the DFT code, with the same PAW files. A threshold shift is the vacuum step of a blank, which is the same stack with a layer of HfO₂, less this stack's. The blank's layer has as many cations as this one. What HSE06 adds to the blank is taken from a blank with eight. No cell was tested for whether bonds still join the silica to the hafnia.", "check_against_measurements": "At this dose the method failed its check. With La, Al and Y, mean shifts from the blank were 0.165 V off, where predicting no shift gives 0.166, though the three came out in the measured order. From the stack with no layer, which wasn't the check's zero, they were 0.05 V off. The measured values were interpolated or scaled from other doses, and the other elements and quantities are unchecked at this one. No measured shift was compared for Ra.", "limits": "There is no silicon channel, gate metal or fixed charge, and the layer was put at the interface by hand. The potentials have no explicit long-range electrostatics. PET-MAD's energies favour large dipoles more than r²SCAN's do, so it probably exaggerates differences between layers. The slab's free faces can set its gap. The melt's height is fixed by an assumed volume for each oxide, which the added thickness mostly repeats.", "note": "This is one small glass. Its step scatters from glass to glass by 0.6 to 1.2 V, depending on the layer, so only the mean of many is a prediction. A state's shares are as the DFT code divides it among the atoms, and another division would give other shares.", "zero_of_the_shifts": "The blank only adds HfO₂ to HfO₂, which should shift nothing, yet its vacuum step lies 0.21 ± 0.05 V from that of the stack with no layer, for an unknown cause. So the zero of these shifts is unsure by about that much, and those from the blank were mostly more negative than the measured ones.", "threshold_shift_of_all_cells_V": {"mean": -0.875, "standard_error": 0.082, "cells": 128, "mean_from_the_stack_with_no_layer": -0.662}, "r2SCAN": {"vacuum_step_hafnia_less_silica_eV": -0.281, "slab_gap_eV": 4.404, "highest_filled_state_shares": {"O": 0.95, "Si": 0.0, "Hf": 0.04, "Ra": 0.01}, "lowest_empty_state_shares": {"O": 0.67, "Si": 0.16, "Hf": 0.11, "Ra": 0.06}, "threshold_shift_V": -0.01, "largest_force_left_eV_per_angstrom": 0.1, "dopants": {"Ra": {"effective_coordination_number": 6.18, "oxygen_bond_angstrom": 2.84, "share_of_its_oxygens_on_Si": 0.27, "share_of_its_oxygens_on_Hf": 0.82}}, "Si_O_Si_bridges": 46, "oxygens_on_one_Si": 4, "O_O_bonds": 0}, "structure_from_the_learned_potentials": {"cell_angstrom": [10.5, 10.5, 28.0], "elements": "O O O O Si O O Si O Si O Si O O O O O Si Si O O Si Si Si O Si O O O Si O O O Si Si O O O Si O Si O O Si O Si O O Si O O O O O Si O O O O O O Si O Si Si O O O Si O O Si O O Hf O O O O O Hf O Hf Hf O O O Hf Hf O Hf Hf O O Hf Hf O O O O O O O O O Hf O O Hf Hf O O O O O O O Hf O O O Hf Hf Hf O Hf Hf O O O Hf O O O Hf O O O Hf O Hf O Hf O O O Ra Ra Ra Ra O O", "tags": "11101010110011101010101001111111010100000111000000000001100111001111000111221212221211212222211111112212122121221211212111211122221221122111212211111111", "positions_angstrom": [[2.86, 5.538, 11.293], [7.747, 8.166, 9.682], [9.59, 1.794, 11.944], [5.884, 2.443, 5.421], [0.548, 1.329, 11.405], [0.564, 1.267, 5.336], [6.952, 2.091, 12.227], [8.22, 1.629, 8.221], [8.866, 5.929, 9.192], [4.073, 5.253, 10.195], [4.979, 0.571, 7.186], [3.121, 4.092, 7.603], [4.229, 2.377, 12.014], [0.476, 9.042, 9.684], [5.884, 8.596, 16.905], [8.508, 2.124, 5.181], [9.276, 8.893, 11.725], [9.2, 8.319, 5.798], [1.554, 8.132, 8.891], [8.0, 7.351, 5.192], [5.506, 1.135, 9.717], [5.835, 0.018, 8.439], [7.879, 8.093, 11.316], [1.862, 1.843, 8.698], [3.276, 1.653, 5.552], [4.425, 7.824, 8.962], [8.274, 1.917, 9.782], [3.212, 5.007, 8.88], [8.328, 6.529, 11.69], [1.399, 6.203, 10.954], [0.108, 5.237, 11.217], [1.267, 6.615, 9.395], [7.012, 6.582, 7.469], [9.034, 5.426, 10.716], [3.934, 6.487, 6.09], [3.037, 8.508, 9.455], [9.583, 1.3, 7.418], [5.411, 6.386, 5.396], [4.66, 1.943, 6.37], [0.157, 7.94, 5.149], [6.974, 6.236, 5.868], [0.869, 10.308, 11.907], [3.139, 2.056, 9.664], [8.222, 2.428, 11.308], [1.915, 0.639, 7.606], [9.534, 1.0, 5.814], [1.792, 3.168, 7.735], [2.84, 7.321, 5.231], [8.152, 7.243, 8.429], [7.395, 0.229, 8.033], [2.162, 9.77, 5.345], [4.149, 7.168, 7.532], [7.429, 4.682, 5.549], [3.195, 5.057, 6.316], [1.643, 8.293, 5.728], [3.584, 1.838, 14.264], [4.907, 6.642, 9.994], [9.048, 9.944, 5.547], [7.467, 2.858, 7.463], [6.761, 8.688, 12.215], [5.011, 3.92, 10.305], [4.567, 2.311, 10.366], [4.41, 3.12, 7.46], [1.981, 0.748, 5.961], [2.894, 2.655, 13.061], [0.682, 1.588, 9.802], [5.481, 9.024, 8.835], [1.641, 2.131, 12.226], [7.337, 3.072, 5.855], [9.196, 7.953, 7.401], [1.437, 8.235, 7.325], [0.325, 8.925, 11.295], [2.681, 6.272, 17.976], [0.541, 8.434, 19.145], [2.281, 0.542, 22.423], [0.529, 6.941, 22.848], [0.267, 5.626, 18.327], [2.285, 9.789, 20.839], [8.234, 0.59, 17.515], [5.782, 9.796, 20.836], [9.28, 0.543, 22.421], [5.782, 7.269, 21.036], [9.342, 9.756, 18.61], [5.781, 0.546, 22.42], [7.201, 3.7, 14.63], [2.345, 3.831, 16.697], [5.781, 2.019, 21.03], [7.989, 2.146, 16.14], [7.532, 8.383, 21.319], [7.532, 4.5, 22.793], [5.781, 5.795, 22.424], [0.533, 3.128, 21.321], [4.033, 4.5, 22.796], [9.194, 3.638, 16.79], [5.966, 5.115, 15.66], [2.196, 4.424, 18.647], [7.643, 8.616, 19.141], [4.207, 6.42, 15.575], [6.092, 3.591, 16.972], [2.285, 8.671, 16.993], [0.531, 4.498, 22.793], [9.282, 7.264, 21.027], [6.36, 1.202, 15.155], [7.534, 6.943, 22.846], [5.558, 6.14, 17.694], [7.532, 3.133, 21.319], [2.281, 7.261, 21.033], [1.105, 6.262, 15.54], [4.03, 8.381, 21.323], [9.312, 4.265, 18.676], [7.532, 9.751, 22.794], [0.53, 9.748, 22.79], [0.472, 0.335, 18.222], [2.282, 2.011, 21.032], [4.707, 4.236, 14.359], [7.821, 5.696, 18.603], [4.029, 6.941, 22.851], [5.693, 2.485, 13.824], [9.283, 2.014, 21.032], [7.524, 3.186, 19.221], [3.187, 0.781, 17.884], [4.116, 7.644, 17.325], [4.031, 3.132, 21.321], [2.732, 5.092, 15.244], [9.361, 8.206, 17.105], [2.209, 9.891, 18.73], [2.281, 5.792, 22.425], [5.781, 4.547, 20.838], [4.031, 1.692, 22.847], [4.033, 9.75, 22.796], [5.984, 4.47, 18.768], [7.53, 1.693, 22.845], [9.279, 9.792, 20.836], [3.939, 8.627, 19.118], [7.414, 7.369, 17.533], [9.282, 4.541, 20.835], [0.531, 1.69, 22.851], [0.579, 3.26, 19.194], [0.79, 7.252, 17.348], [4.073, 3.675, 19.138], [9.281, 5.794, 22.419], [9.258, 1.41, 14.955], [0.532, 8.378, 21.318], [2.284, 4.54, 20.84], [1.12, 7.583, 11.82], [7.492, 6.443, 15.635], [9.504, 5.007, 14.279], [7.832, 9.58, 14.381], [5.658, 0.476, 18.408], [1.358, 1.356, 15.943], [2.203, 4.034, 13.627], [8.367, 4.048, 11.196]]}, "structure_after_r2SCAN": {"cell_angstrom": [10.5, 10.5, 28.0], "elements": "O O O O Si O O Si O Si O Si O O O O O Si Si O O Si Si Si O Si O O O Si O O O Si Si O O O Si O Si O O Si O Si O O Si O O O O O Si O O O O O O Si O Si Si O O O Si O O Si O O Hf O O O O O Hf O Hf Hf O O O Hf Hf O Hf Hf O O Hf Hf O O O O O O O O O Hf O O Hf Hf O O O O O O O Hf O O O Hf Hf Hf O Hf Hf O O O Hf O O O Hf O O O Hf O Hf O Hf O O O Ra Ra Ra Ra O O", "tags": "11101010110011101010101001111111010100000111000000000001100111001111000111221212221211212222211111112212122121221211212111211122221221122111212211111111", "positions_angstrom": [[2.786, 5.539, 11.288], [7.686, 8.164, 9.658], [9.884, 2.119, 11.952], [5.884, 2.443, 5.421], [0.735, 1.357, 11.481], [0.564, 1.267, 5.336], [7.253, 1.819, 12.173], [8.22, 1.629, 8.221], [8.874, 5.943, 9.192], [4.016, 5.264, 10.205], [4.979, 0.571, 7.186], [3.121, 4.092, 7.603], [4.507, 2.193, 11.908], [0.408, 9.046, 9.641], [6.802, 8.045, 16.86], [8.508, 2.124, 5.181], [9.203, 8.881, 11.687], [9.2, 8.319, 5.798], [1.509, 8.135, 8.893], [8.0, 7.351, 5.192], [5.592, 1.171, 9.646], [5.835, 0.018, 8.439], [7.796, 8.081, 11.303], [1.862, 1.843, 8.698], [3.276, 1.653, 5.552], [4.383, 7.836, 8.971], [8.458, 1.873, 9.766], [3.177, 5.018, 8.872], [8.246, 6.525, 11.661], [1.339, 6.229, 10.946], [0.063, 5.25, 11.243], [1.221, 6.615, 9.379], [7.012, 6.582, 7.469], [8.98, 5.432, 10.733], [3.934, 6.487, 6.09], [2.991, 8.518, 9.446], [9.583, 1.3, 7.418], [5.411, 6.386, 5.396], [4.66, 1.943, 6.37], [0.157, 7.94, 5.149], [6.974, 6.236, 5.868], [0.806, 10.294, 11.879], [3.197, 2.033, 9.601], [8.417, 2.422, 11.281], [1.915, 0.639, 7.606], [9.534, 1.0, 5.814], [1.792, 3.168, 7.735], [2.84, 7.321, 5.231], [8.152, 7.243, 8.429], [7.395, 0.229, 8.033], [2.162, 9.77, 5.345], [4.149, 7.168, 7.532], [7.429, 4.682, 5.549], [3.195, 5.057, 6.316], [1.643, 8.293, 5.728], [4.111, 1.322, 14.131], [4.843, 6.658, 10.008], [9.048, 9.944, 5.547], [7.467, 2.858, 7.463], [6.696, 8.613, 12.259], [4.969, 3.946, 10.277], [4.626, 2.312, 10.294], [4.41, 3.12, 7.46], [1.981, 0.748, 5.961], [3.354, 2.282, 13.078], [0.776, 1.596, 9.863], [5.434, 9.04, 8.834], [1.965, 1.916, 12.323], [7.337, 3.072, 5.855], [9.196, 7.953, 7.401], [1.437, 8.235, 7.325], [0.24, 8.942, 11.255], [3.605, 5.647, 17.8], [1.456, 7.837, 19.132], [3.224, -0.041, 22.4], [1.471, 6.358, 22.824], [1.203, 5.035, 18.332], [3.227, 9.206, 20.816], [9.13, -0.004, 17.449], [6.724, 9.213, 20.813], [10.223, -0.039, 22.398], [6.724, 6.686, 21.013], [10.238, 9.182, 18.569], [6.724, -0.037, 22.397], [7.904, 3.15, 14.567], [3.203, 3.236, 16.718], [6.724, 1.436, 21.007], [8.786, 1.544, 16.076], [8.475, 7.8, 21.296], [8.474, 3.918, 22.77], [6.723, 5.213, 22.401], [1.475, 2.546, 21.298], [4.975, 3.917, 22.773], [10.095, 2.984, 16.75], [6.831, 4.579, 15.646], [3.116, 3.846, 18.632], [8.558, 8.029, 19.13], [5.121, 5.952, 15.524], [7.017, 3.05, 16.964], [3.179, 8.091, 16.974], [1.474, 3.916, 22.77], [10.224, 6.681, 21.004], [7.016, 0.686, 15.213], [8.477, 6.36, 22.823], [6.469, 5.591, 17.693], [8.475, 2.55, 21.296], [3.224, 6.679, 21.01], [1.887, 5.74, 15.536], [4.973, 7.798, 21.3], [10.249, 3.651, 18.623], [8.474, 9.168, 22.771], [1.472, 9.165, 22.767], [1.364, -0.238, 18.292], [3.224, 1.429, 21.009], [5.376, 3.66, 14.536], [8.768, 5.101, 18.538], [4.972, 6.359, 22.828], [6.255, 1.949, 13.921], [10.225, 1.432, 21.009], [8.46, 2.609, 19.203], [4.077, 0.19, 17.866], [5.033, 7.114, 17.292], [4.973, 2.549, 21.298], [3.574, 4.632, 15.383], [10.258, 7.641, 17.092], [3.116, 9.304, 18.706], [3.223, 5.209, 22.402], [6.723, 3.964, 20.815], [4.973, 1.109, 22.824], [4.975, 9.167, 22.773], [6.921, 3.906, 18.746], [8.473, 1.11, 22.822], [10.221, 9.209, 20.813], [4.85, 8.028, 19.104], [8.334, 6.788, 17.521], [10.225, 3.958, 20.812], [1.474, 1.107, 22.828], [1.513, 2.666, 19.168], [1.67, 6.681, 17.332], [5.009, 3.105, 19.125], [10.224, 5.212, 22.396], [9.99, 0.879, 14.822], [1.475, 7.795, 21.295], [3.226, 3.958, 20.817], [1.071, 7.62, 11.781], [8.352, 5.906, 15.598], [10.398, 4.222, 14.217], [8.116, 8.865, 14.485], [6.572, -0.041, 18.43], [2.097, 0.896, 16.047], [2.838, 3.668, 13.767], [8.302, 4.033, 11.117]]}, "run_times": ["melt and quench of 2 cells with the learned potential PET-MAD, 64 runs (152 atoms): 1,861 to 4,522 s each on 4 vCPUs (AMD EPYC, Intel Xeon).", "r²SCAN relaxation, 128 runs (152 atoms): 225 to 1,373 s each on 16 vCPUs (AMD EPYC, Intel Xeon).", "HSE06 single point, 4 runs (152 atoms): 377 to 443 s each on 16 vCPUs (AMD EPYC)."]}